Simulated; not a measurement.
{"material": "amorphous As₄₈Sb₁₄Se₃₈", "nominal_atomic_percent": {"As": 48.0, "Sb": 14.0, "Se": 38.0}, "how_its_cells_were_made": "A learned potential (a NEP) cooled 6 melts of about 100 atoms (starting temperature 1200 K) at 0.7 K/ps, under 0.3 GPa, and another, PET-MAD, annealed them. VASP, in r²SCAN+rVV10 without spin, then relaxed each glass's atoms and volume at 0 K. The melts were cooled under a load, which was chosen to bring six trial glasses near their measured densities. So fast a quench leaves more disorder than a real glass has, and the composition may really crystallise or unmix.", "cell": "Number 6 of 6. One cell's values scatter about the glass's.", "atoms_in_the_cell": {"As": 48, "Sb": 14, "Se": 38}, "structure": {"method": "A learned potential's quench, last relaxed in r²SCAN+rVV10 by our DFT code.", "cubic_cell_side_angstrom": 14.243, "positions_angstrom": {"As": [[9.28, 6.23, 4.87], [9.69, 1.74, 8.05], [5.75, 11.42, 0.43], [1.92, 10.85, 13.93], [5.71, 6.36, 12.87], [11.56, 4.98, 7.52], [1.21, 3.98, 4.74], [9.77, 2.35, 11.92], [9.69, 6.75, 10.22], [5.76, 11.18, 8.64], [4.46, 11.61, 2.59], [11.91, 3.2, 10.95], [7.3, 9.73, 9.99], [12.63, 7.44, 12.65], [1.18, 1.51, 10.94], [1.8, 11.79, 9.24], [10.72, 9.77, 11.5], [0.21, 9.93, 1.18], [12.63, 9.84, 13.19], [8.55, 13.12, 6.88], [3.14, 7.98, 1.79], [6.85, 11.39, 6.4], [10.92, 8.69, 9.18], [8.67, 4.0, 8.07], [11.95, 2.36, 8.66], [0.54, 10.11, 11.96], [1.3, 13.79, 12.47], [6.29, 12.87, 3.59], [1.01, 13.91, 4.34], [3.32, 0.74, 9.92], [0.04, 12.32, 10.95], [3.49, 8.89, 13.78], [5.16, 6.51, 2.28], [2.76, 2.22, 5.55], [2.82, 3.27, 7.79], [8.95, 9.69, 8.15], [4.64, 5.01, 0.4], [6.54, 3.36, 0.49], [13.59, 12.0, 4.16], [11.81, 5.51, 9.97], [10.12, 7.61, 12.57], [3.69, 5.46, 7.17], [8.61, 3.96, 5.61], [5.75, 4.43, 6.25], [5.52, 13.88, 0.07], [7.77, 5.07, 13.39], [13.93, 5.55, 7.03], [10.62, 2.58, 5.1]], "Sb": [[4.88, 8.78, 7.76], [13.03, 12.17, 1.57], [11.7, 10.1, 4.81], [4.85, 4.87, 10.78], [8.9, 1.04, 3.67], [1.51, 8.58, 7.45], [7.5, 9.14, 3.47], [10.13, 4.2, 1.1], [11.46, 13.21, 10.63], [2.37, 3.07, 12.79], [9.69, 12.99, 14.23], [1.17, 10.08, 3.71], [13.04, 6.56, 0.92], [13.54, 2.27, 2.16]], "Se": [[3.48, 13.17, 11.57], [7.16, 7.24, 5.31], [6.41, 3.06, 8.12], [13.72, 8.37, 4.7], [5.28, 13.15, 5.79], [9.07, 11.42, 11.82], [12.82, 0.18, 8.7], [0.19, 10.84, 7.71], [5.58, 0.56, 2.3], [4.92, 9.6, 3.83], [10.51, 6.74, 1.57], [8.07, 4.07, 11.24], [13.63, 1.4, 4.74], [11.14, 10.25, 2.35], [6.97, 7.77, 1.32], [2.09, 6.97, 14.05], [10.81, 7.12, 6.65], [4.88, 2.59, 12.09], [7.64, 0.06, 13.25], [11.67, 3.97, 3.39], [1.13, 13.89, 1.99], [9.04, 0.78, 10.18], [9.82, 13.05, 4.85], [6.74, 7.48, 9.03], [14.18, 7.09, 8.85], [2.27, 13.8, 8.03], [10.51, 0.79, 1.71], [3.06, 8.64, 9.57], [7.95, 11.35, 1.35], [0.46, 3.49, 8.08], [7.83, 3.97, 2.5], [11.8, 0.37, 12.77], [1.43, 3.81, 2.38], [4.88, 2.83, 4.68], [12.94, 4.19, 14.13], [2.26, 5.09, 11.18], [10.18, 11.77, 8.06], [2.7, 5.92, 5.04]]}}, "density": {"method": "The volume that VASP's r²SCAN+rVV10 gave after the learned potential's quench.", "known_error": "It was about 4% under the measured density in 32 chalcogenide glasses and films.", "g_per_cm3": 4.77}, "thermal_conductivity": {"method": "Calculated by the harmonic theory of Allen and Feldman, in r²SCAN+rVV10 without spin, by our plane-wave PAW DFT code. That relaxed the cell's atoms again at its volume, to 0.003 eV/Å, and found its force constants by perturbation theory, at 300 eV and Γ. They were interpolated to 4×4×4 wavevectors, with the long-ranged forces of the Born charges. A mode's diffusivity sums its couplings to the others by the heat flux, and we gave that sum's delta function a Gaussian's standard deviation of 0.4 meV, which is four spacings of the lower half of the modes. The modes have Bose–Einstein statistics, and the structure is frozen at every temperature. Anharmonicity, the long free paths of sound waves, any electrons' heat and a film's interfaces are left out.", "known_error": "It usually reads low, and it failed its check on changes. For about 35 chalcogenide glasses and films at room temperature, it gave a median of about 0.75 of the measured value, and 0.6 to 1.15 for eight in ten. Most bulk selenides read about 0.7, as did Ge₂Sb₂Te₅, the best-measured film, while one laboratory's films and two Te-rich glasses mostly read high. It followed the changes among bulk Ge–Ga–Se glasses, but among like tellurides it did worse than assuming none. Other temperatures are unchecked, and many such glasses soften or crystallise below 600 K.", "at_300_k_w_per_m_k": 0.148, "along_x_y_and_z_at_300_k_w_per_m_k": [0.137, 0.167, 0.14], "by_temperature_w_per_m_k": {"100 K": 0.133, "150 K": 0.142, "200 K": 0.145, "250 K": 0.147, "300 K": 0.148, "400 K": 0.149, "500 K": 0.149, "600 K": 0.15}, "notes_on_the_results": {"cautions": ["It had an imaginary mode of 7.9 cm⁻¹ at Γ, and was pushed along that and relaxed again."]}}, "dielectric_response": {"method": "Perturbation theory in r²SCAN+rVV10 by our DFT code, on one shifted k-point, with the ions' part from the harmonic modes at Γ. One soft mode can dominate that part in a cell.", "known_error": "These weren't checked against measurements, and defect levels in a quenched cell's gap can inflate them. In 99 chalcogenide cells the electronic constant was a median 6% above that of a method in VASP, and the static one 9%. In this cell, the program warned that the k-points may be too few for this response.", "electronic_dielectric_constant": 11.2, "static_dielectric_constant": 21.3, "mean_born_charges_e": {"As": 0.6, "Sb": 2.78, "Se": -1.79}}, "run_times": ["r²SCAN+rVV10 relaxation, perturbation theory with a field and Allen–Feldman sums in our DFT code (100 atoms): 2,124 s on 16 vCPUs (AMD EPYC)."]}